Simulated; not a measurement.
{"formula": "In2TiO5", "space_group": "Pnma", "property": "point defect", "of": {"defect": "In vacancy", "site": ["In", "4c", 0.0999, 0.25, 0.0835]}, "method": {"name": "HSE06 supercell at one k-point, with the atoms held where r²SCAN left them after a search in PBEsol, and corrected for its size", "program": "VASP 6.6.1, with our DFT code for the band gap and the permittivities, and pydefect 0.10.1 for the correction", "known_error": "This sort of defect wasn't checked systematically, but donors' levels deeper than 0.1 eV were 0.3 eV from measured ones on average, and anion vacancies' 0.5 eV."}, "notes": ["At a charge of −1 or above, the vacancy's holes can bond the anions around it in many ways. So further starting structures brought those anions together, or moved one towards the empty site. The most promising new structures, if any, were also relaxed in r²SCAN, and count where it finds them clearly lower. A still lower one isn't ruled out.", "Each charge's spin was chosen at a k-point that splits degenerate levels, and in PBEsol unless another came close there, so a higher one may be the true one. Only the nearest neighbours are listed, so longer bonds may be left out.", "The remaining notes are on the crystal's structure and ground state.", "The gap in r²SCAN is typically 20 to 30% too narrow, by our tests."], "caution": "Some of these results are doubtful; see the notes after them.", "values": {"host_band_gap_eV": 3.69, "stable_charges": [3, 2, 1, -1, -3], "further_charges_may_be_stable": true, "transition_levels": [{"charges": "+3/+2", "above_valence_band_eV": 0.74, "below_conduction_band_eV": 2.95}, {"charges": "+2/+1", "above_valence_band_eV": 1.39, "below_conduction_band_eV": 2.31}, {"charges": "+1/-1", "above_valence_band_eV": 1.45, "below_conduction_band_eV": 2.24}, {"charges": "-1/-3", "above_valence_band_eV": 1.92, "below_conduction_band_eV": 1.77}]}, "structure": {"cell": {"a": 7.277, "b": 3.5, "c": 14.955}, "sites": [["In", "4c", 0.0999, 0.25, 0.0835], ["In", "4c", 0.1725, 0.25, 0.7395], ["Ti", "4c", 0.1088, 0.25, 0.4222], ["O", "4c", 0.2411, 0.25, 0.3195], ["O", "4c", 0.3464, 0.25, 0.4957], ["O", "4c", 0.3714, 0.25, 0.1487], ["O", "4c", 0.4264, 0.25, 0.9545], ["O", "4c", 0.4391, 0.25, 0.6756]], "relaxed_in": "r²SCAN", "starting_structure": "a calculated one from the Materials Project"}, "ground_state": {"method": "r²SCAN", "program": "our DFT code", "energy_above_hull_meV_per_atom": 0, "magnetic_order": "none"}, "notes_on_the_results": {"notes": ["Charges from +3 to −3 were calculated, in a supercell of 128 atoms whose images lie 10.1 Å apart. There, at one mean-value k-point, away from Γ, VASP relaxed 62 defect structures with PBEsol, and then, with r²SCAN, the best at each charge that the defect held. A relaxation stops, often at its first step in the second functional, once it is predicted to gain under 4 meV more in the first or 8 meV in the second, and that gain is counted. One that runs out of steps may have up to 50 meV left. The size correction (after Kumagai and Oba) uses a static permittivity of 18 to 28 by axis. Of two sites it is on the one that is lowest at a charge of −3, by 0.09 eV in PBEsol. Its other charges were started only there, and on another site its levels may differ.", "VASP then ran HSE06 on eight of the defect's structures and on the perfect cell, with the atoms held. Those are the states that were stable in r²SCAN or might become so, and the hybrid hasn't tested any other charge. The valence-band top is the perfect cell's highest level, moved by r²SCAN's step from its k-point to the true top, and the gap of 3.7 eV is HSE06's by our DFT code.", "As the Fermi level rises through the gap, the defect's charge goes from +3 to +2, then +1, then −1, then −3. (+3/+2) lies 0.74 eV above the valence-band top and 2.95 eV below the conduction-band bottom. (+2/+1) lies 1.39 eV above the valence-band top and 2.31 eV below the conduction-band bottom. (+1/−1) lies 1.45 eV above the valence-band top and 2.24 eV below the conduction-band bottom. It takes more than one electron at once (negative U), and there the charge 0 lies 0.25 eV higher. (−1/−3) lies 1.92 eV above the valence-band top and 1.77 eV below the conduction-band bottom. It takes more than one electron at once (negative U), and there the charge −2 lies 0.32 eV higher.", "Counting from the valence-band top, the study from r²SCAN's energies, in the same gap, has (+3/+2) at 0.69 eV; (+2/+1) at 1.37 eV; (+1/−1) at 1.44 eV; (−1/−3) at 1.82 eV.", "At a charge of −3, its 6 nearest O (at first 2.19 to 2.25 Å away) move about 0.25 Å outwards. At a charge of −1, its 6 nearest O (at first 2.19 to 2.25 Å away) move by 0.2 to 0.9 Å outwards, and two O have formed a bond of 1.50 Å. At a charge of +1, with two unpaired electrons and 91% of the atoms' spin on two O, one O atom nearby moves 2.1 Å, into the empty site, and then has 1 O at 1.25 Å. At a charge of +2, with one unpaired electron and 74% of the atoms' spin on two O, one O atom nearby moves 2.4 Å, into the empty site, and then has 2 O at 1.35 to 1.41 Å. At a charge of +3, one O atom nearby moves 1.4 Å towards the site, and then has 1 O at 1.32 Å, while 2 other O atoms move 0.9 to 1.2 Å, and 4 atoms have between them formed 2 O–O bonds of 1.32 to 1.50 Å.", "At a charge of +1, HSE06 leaves a force of 2.1 eV/Å, net of any in the perfect cell, on an atom, so that state might gain up to some tenths of an eV by relaxing.", "The study in r²SCAN has these doubts, which the hybrid hasn't tested. With the Fermi level at the valence-band top, Ti on In's site and a distant vacancy of Ti together cost 2.4 eV less, so there this vacancy may turn into such a pair.", "In the study in r²SCAN, the last hole at a charge of +3 is bound hardly more deeply, if at all, than one that traps itself in the perfect crystal, which gains 0.71 eV with its self-interaction avoided. So it may belong or pass to the host, and that charge may not be stable. In such a compound of Ti, HSE06's gap may be too wide as well as too narrow, and the levels' depths err with it."]}, "run_times": {"this_property": ["Our DFT code, r²SCAN single point (32 atoms, 30 k-points): 18 s on 4 vCPUs (AMD EPYC).", "Our DFT code, HSE06 single point with band energies (32 atoms, 30 k-points, bands at 3 k-points): 3.9 min on 16 vCPUs (AMD EPYC).", "Our DFT code, r²SCAN single point with band energies (32 atoms, 64 k-points, bands at 4 k-points): 13 s on 16 vCPUs (AMD EPYC).", "Our DFT code, r²SCAN DFPT Γ-point phonons, permittivity and Born charges with their ground state (32 atoms, 42 k-points, further k-points of its own for the field's response): 1.8 min on 16 vCPUs (AMD EPYC).", "pydefect, finite-size charge corrections, 84 runs: 2 to 9 s each on 4 vCPUs, summing to 4.1 min.", "Its runs, timed or not, include those on the perfect crystal, and the semilocal search for the defect's structures."]}}